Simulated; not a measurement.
{"formula": "ZnO", "space_group": "P6_3mc", "property": "Bader charges", "method": {"name": "r²SCAN, with Bader's analysis of the density", "program": "our DFT code", "known_error": "In our tests on over 100 crystals, our DFT code's and VASP's mean charges of an element differed by 0.01 e in the median, and by about 0.3 e at most, in perchlorates, where our DFT code's match a calculation with all the electrons."}, "notes": ["A Bader charge is not an oxidation state: in a salt it's usually smaller, and in an alloy it also counts how the atoms share the space.", "Our own script averages the atoms' charges, and gives any maximum of the density on a bond between two like atoms of a non-metal or metalloid to those atoms.", "The remaining notes are on the crystal's structure and ground state.", "The gap of an oxide of Zn, Cd, In or tetravalent Sn in r²SCAN is often half the real one."], "values": {"mean_charges_e": {"Zn": 1.28, "O": -1.28}, "mean_basin_volumes_Å3": {"Zn": 10.5, "O": 13.1}}, "structure": {"cell": {"a": 3.236, "c": 5.21}, "sites": [["Zn", "2b", "1/3", "2/3", 0], ["O", "2b", "1/3", "2/3", 0.3798]], "relaxed_in": "r²SCAN", "starting_structure": "a measured one from the Crystallography Open Database"}, "ground_state": {"method": "r²SCAN", "program": "our DFT code", "energy_above_hull_meV_per_atom": 0, "magnetic_order": "none"}, "run_times": {"this_property": ["Our DFT code, r²SCAN single point with Bader charges (4 atoms, 1,008 k-points): 4 s on 4 vCPUs (AMD EPYC)."]}}